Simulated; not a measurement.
{"formula": "TlI", "space_group": "Pm-3m", "property": "the optical frequencies, with the atoms that move in each", "method": {"name": "lattice dynamics at Γ, starting from the crystal as relaxed in optB88-vdW", "program": "VASP 6.6.1", "run_in": "optB88-vdW", "as_run": ["VASP calculated the vibrations at Γ from displacements in optB88-vdW, for the relaxed crystal."], "in_general": "The harmonic frequencies at the zone centre of the primitive cell are calculated in the ground state's own method and magnetic order, for a metal or an insulator. They leave out the longitudinal shift, anharmonicity and the rest of the zone, so they can't show that a crystal is stable. Against 15 or more crystals' measurements, r²SCAN's and HSE06's highest frequency was typically 2 or 3% off, more if soft. Our DFT code gives the force constants, or VASP the forces on displaced atoms, from which our own scripts take them. The scripts impose the crystal's symmetry and the acoustic sum rule, and find the modes."}, "notes": ["VASP calculated the vibrations at Γ from displacements in optB88-vdW, for the relaxed crystal."], "values": {"lowest_optical_vibration_at_Γ_in_cm⁻¹": 33, "highest_vibration_at_Γ_without_the_longitudinal_shift_in_cm⁻¹": 33}, "structure": {"cell": {"a": 4.231}, "sites": [["Tl", "1a", 0, 0, 0], ["I", "1b", 0.5, 0.5, 0.5]], "relaxed_in": "optB88-vdW", "starting_structure": "a calculated one from the Materials Project"}, "notes_on_the_results": {"notes": ["Optical vibrations at Γ in cm⁻¹: 33 (×3). Its kinetic energy is 62% I and 38% Tl. In a polar crystal these are the transverse frequencies.", "Each element's frequency in cm⁻¹, if one of its atoms moved in every primitive cell, all in step, with the other atoms held, as a root mean square over sites and directions: Tl 20 and I 26. The root mean square of all the frequencies at Γ, with the three acoustic ones as zero, is 23 cm⁻¹."]}, "run_times": {"this_calculation": ["VASP, optB88-vdW forces in one displaced cell for Γ phonons, 2 runs (2 atoms, 256 k-points): 25 s each on 16 vCPUs."]}}